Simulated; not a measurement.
{"formula": "ZrPd6Al5", "space_group": "Cmmm", "property": "relaxed structure and formation energy", "method": {"name": "r²SCAN", "program": "dft", "known_error": "On alloys and other crystals with few anions or none in our tests, it missed measured formation enthalpies by 0.05 eV per atom and volumes by 1.5% on average. Its competing phases and elements may have used any of our builds. Put on one zero, their energies agreed within 0.13 meV per atom in nine of ten, but about one magnetic run in fifty ended in another state."}, "notes": ["The hull is built from a list of measured and predicted phases of these elements, in the same method. Most of those were relaxed by a learned potential and then loosely by DFT, which in a few left the potential's cell as it was.", "In our tests the cohesive energies of 22 transition metals missed by 0.4 eV per atom on average, and a compound carries its elements' errors in proportion.", "The states at the Fermi level are averaged over about 0.1 eV.", "A label such as Pd1 counts that element's sites, in the structure's order.", "The formation energy is relative to ω-Zr (lower in r²SCAN than its usual form), fcc Pd (ferromagnetic in r²SCAN, unlike the real metal; the moments lower that metal by about 10 meV per Pd atom) and fcc Al.", "Our list of phases has no other structure of this formula, so none was compared."], "structure": {"cell": {"a": 4.407, "b": 13.197, "c": 6.207}, "sites": [["Zr", "2a", 0, 0, 0], ["Pd", "4l", 0, 0.5, 0.2632], ["Pd", "8n", 0, 0.1723, 0.2569], ["Al", "2d", 0, 0, 0.5], ["Al", "4i", 0, 0.3307, 0], ["Al", "4j", 0, 0.3371, 0.5]], "relaxed_in": "r²SCAN", "before_relaxation": {"source": "a calculated one from the Alexandria database", "space_group": "P2/m", "cell": {"a": 4.394, "b": 6.38, "c": 6.926, "beta": 107.91}, "sites": [["Zr", "1a", 0, 0, 0], ["Pd", "2j", 0.5, 0.2678, 0], ["Pd", "4o", 0.1742, 0.2578, 0.3437], ["Al", "1b", 0, 0.5, 0], ["Al", "2m", 0.3314, 0, 0.6636], ["Al", "2n", 0.3344, 0.5, 0.6723]]}}, "values": {"formation_energy_eV_per_atom": -0.834, "energy_above_hull_meV_per_atom": 69, "cohesive_energy_eV_per_atom": 4.85, "band_gap_eV": 0.0, "states_at_fermi_level_per_eV_per_atom": 0.35, "unenhanced_sommerfeld_coefficient_mJ_per_K2_per_mol_of_atoms": 0.82, "density_g_per_cm3": 7.95, "volume_Å3_per_atom": 15.04, "magnetic_order": "none", "dimensions_of_bonding": 3, "is_polar": false, "nearest_neighbours_Å": {"Pd–Al": 2.6, "Zr–Pd": 2.74}, "neighbours": {"Zr": "8 Pd (4 at 2.74 and 4 at 2.78 Å) and 6 Al (2 at 3.10 and 4 at 3.14 Å)", "Pd1": "6 Al (2 at 2.60, 2 at 2.65 and 2 at 2.77 Å), 2 Zr at 2.74 Å and 5 Pd (1 at 2.94 and 4 at 3.17 Å)", "Pd2": "7 Al at 2.63 to 2.73 Å, 1 Zr at 2.78 Å and 6 Pd at 3.01 to 3.19 Å", "Al1": "8 Pd (4 at 2.65 and 4 at 2.73 Å), 4 Al at 3.08 Å and 2 Zr at 3.10 Å", "Al2": "8 Pd (2 at 2.63, 4 at 2.72 and 2 at 2.77 Å), 4 Al (2 at 3.07 and 2 at 3.10 Å) and 2 Zr at 3.14 Å", "Al3": "8 Pd (2 at 2.60, 2 at 2.65 and 4 at 2.67 Å) and 6 Al (2 at 3.08, 2 at 3.10 and 2 at 3.18 Å)"}, "lowest_mixture_of_other_formulas": [{"formula": "PdAl", "space_group": "P2_13", "share_of_atoms": 0.648, "formation_energy_eV_per_atom": -0.926, "structure_is_from": "the Materials Project"}, {"formula": "Zr6Pd16Al7", "space_group": "Fm-3m", "share_of_atoms": 0.269, "formation_energy_eV_per_atom": -0.877, "structure_is_by_analogy": true}, {"formula": "ZrPdAl", "space_group": "P-62c", "share_of_atoms": 0.083, "formation_energy_eV_per_atom": -0.801, "structure_is_by_analogy": true}], "energy_above_that_mixture_meV_per_atom": 69}, "notes_on_the_results": {"notes": ["DFT reaches this structure both by itself and after a learned potential has taken the relaxation's first steps. No distortion of lower symmetry was looked for, except any that an order of spins or orbitals brings, so the crystal may be unstable against one.", "The crystal's relaxation began in space group P2/m with 12 atoms in the primitive cell, and ended within 0.03 Å of the higher symmetry of space group Cmmm.", "No lower state came from starting with parallel spins."]}, "run_times": {"relaxation_and_ground_state": ["The learned potential PET-MAD, first guess at the structure, which DFT may not use (12 atoms): 17 s on 4 vCPUs (AMD EPYC).", "r²SCAN single point, 3 runs (12 atoms): from 15 s (200 k-points, light settings) to 17 s (60 k-points, spin-polarised) on 4 vCPUs (AMD EPYC), summing to 48 s.", "r²SCAN single point, 2 runs (12 atoms, 200 k-points, spin-polarised, light settings): 7 to 9 s each on 16 vCPUs (AMD EPYC).", "r²SCAN relaxation, 3 runs (12 atoms): from 13 s (72 k-points, 4 steps) to 19 s (192 k-points, 9 steps) on 16 vCPUs (AMD EPYC), summing to 49 s.", "r²SCAN single point with band energies (12 atoms, 270 k-points, bands at 378 k-points): 14 s on 16 vCPUs (AMD EPYC).", "Together these used 25 vCPU-minutes."]}}